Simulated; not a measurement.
{"formula": "La2Ag5Zn5", "space_group": "Pmmm", "property": "relaxed structure and formation energy", "method": {"name": "r²SCAN", "program": "dft", "known_error": "On alloys and other crystals with few anions or none in our tests, it missed measured formation enthalpies by 0.05 eV per atom and volumes by 1.5% on average. Its competing phases and elements may have used any of our builds. Put on one zero, their energies agreed within 0.13 meV per atom in nine of ten, but about one magnetic run in fifty ended in another state."}, "notes": ["A learned potential took the relaxation's first steps, and DFT finished it. No distortion of lower symmetry was looked for, except any that an order of spins or orbitals brings, so the crystal may be unstable against one.", "The hull is built from a list of measured and predicted phases of these elements, in the same method. Most of those were relaxed by a learned potential and then loosely by DFT, which in a few left the potential's cell as it was.", "In our tests the cohesive energies of 22 transition metals missed by 0.4 eV per atom on average, and a compound carries its elements' errors in proportion.", "The states at the Fermi level are averaged over about 0.1 eV.", "A label such as La1 counts that element's sites, in the structure's order.", "The formation energy is relative to double hcp La, fcc Ag and hcp Zn.", "Our list of phases has no other structure of this formula, so none was compared."], "values": {"formation_energy_eV_per_atom": -0.274, "energy_above_hull_meV_per_atom": 4, "cohesive_energy_eV_per_atom": 2.74, "band_gap_eV": 0.0, "states_at_fermi_level_per_eV_per_atom": 0.5, "unenhanced_sommerfeld_coefficient_mJ_per_K2_per_mol_of_atoms": 1.18, "density_g_per_cm3": 8.11, "volume_Å3_per_atom": 19.52, "magnetic_order": "none", "dimensions_of_bonding": 3, "is_polar": false, "nearest_neighbours_Å": {"Zn–Zn": 2.69, "Ag–Zn": 2.73, "La–Ag": 3.11}, "neighbours": {"La1": "6 Ag (2 at 3.11 and 4 at 3.15 Å) and 12 Zn (4 at 3.52 and 8 at 3.54 Å)", "La2": "10 Ag (6 at 3.19 and 4 at 3.52 Å) and 8 Zn at 3.58 Å", "Ag1": "4 Zn at 2.79 Å, 4 Ag at 2.82 Å and 4 La at 3.52 Å [distorted icosahedron]", "Ag2": "4 Zn at 2.73 Å, 5 Ag (2 at 2.82, 2 at 3.09 and 1 at 3.39 Å) and 3 La (1 at 3.11 and 2 at 3.19 Å)", "Ag3": "6 Zn (4 at 2.73 and 2 at 2.77 Å), 3 Ag (2 at 3.09 and 1 at 3.22 Å) and 3 La (2 at 3.15 and 1 at 3.19 Å)", "Zn1": "4 Zn at 2.72 Å, 4 Ag at 2.77 Å and 4 La at 3.52 Å [icosahedron]", "Zn2": "3 Zn (1 at 2.69, 1 at 2.71 and 1 at 2.72 Å), 5 Ag (4 at 2.73 and 1 at 2.79 Å) and 4 La (2 at 3.54 and 2 at 3.58 Å) [icosahedron]"}, "lowest_mixture_of_other_formulas": [{"formula": "LaAg2Zn3", "space_group": "P6/mmm", "share_of_atoms": 0.447, "formation_energy_eV_per_atom": -0.294, "structure_is_from": "OQMD"}, {"formula": "La14Ag51", "space_group": "P-6", "share_of_atoms": 0.308, "formation_energy_eV_per_atom": -0.253, "structure_is_from": "the Materials Project"}, {"formula": "La2Ag2Zn15", "space_group": "R-3m", "share_of_atoms": 0.245, "formation_energy_eV_per_atom": -0.282, "structure_is_from": "Alexandria"}], "energy_above_that_mixture_meV_per_atom": 4}, "structure": {"cell": {"a": 4.509, "b": 5.407, "c": 9.605}, "sites": [["La", "1a", 0, 0, 0], ["La", "1g", 0, 0.5, 0.5], ["Ag", "1d", 0.5, 0, 0.5], ["Ag", "2q", 0, 0, 0.3234], ["Ag", "2r", 0, 0.5, 0.1677], ["Zn", "1f", 0.5, 0.5, 0], ["Zn", "4v", 0.5, 0.2508, 0.2463]], "relaxed_in": "r²SCAN", "before_relaxation": {"source": "a calculated one from the Alexandria database", "space_group": "Pmmm", "cell": {"a": 4.558, "b": 5.448, "c": 9.698}, "sites": [["La", "1a", 0, 0, 0], ["La", "1g", 0, 0.5, 0.5], ["Ag", "1d", 0.5, 0, 0.5], ["Ag", "2q", 0, 0, 0.3239], ["Ag", "2r", 0, 0.5, 0.1674], ["Zn", "1f", 0.5, 0.5, 0], ["Zn", "4v", 0.5, 0.2501, 0.2464]]}}, "notes_on_the_results": {"notes": ["The relaxed crystal is itself among the listed phases, one from Alexandria.", "No lower state came from starting with parallel or opposed spins."]}, "run_times": {"relaxation_and_ground_state": ["The learned potential PET-MAD, first guess at the structure, which DFT may not use (12 atoms): 15 s on 4 vCPUs (Intel Xeon).", "r²SCAN single point, 6 runs (12 atoms): from 13 s (144 k-points, light settings) to 28 s (144 k-points, spin-polarised, light settings) on 4 vCPUs (AMD EPYC), summing to 2.4 min.", "r²SCAN single point, 5 runs: from 12 s (12 atoms, 392 k-points) to 42 s (24 atoms, 72 k-points, spin-polarised, light settings) on 16 vCPUs (AMD EPYC), summing to 1.9 min.", "r²SCAN relaxation, 2 runs (12 atoms): 14 s (168 k-points, 5 steps) and 20 s (392 k-points, 4 steps) on 16 vCPUs (AMD EPYC).", "r²SCAN single point with band energies (12 atoms, 180 k-points, bands at 192 k-points): 15 s on 16 vCPUs (AMD EPYC).", "Together these used 54 vCPU-minutes."]}}